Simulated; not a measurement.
{"formula": "CoRhSe4", "space_group": "P2_1/c", "property": "Bader charges", "method": {"name": "r²SCAN, with Bader's analysis of the density", "program": "our DFT code", "known_error": "In our tests on over 100 crystals, our DFT code's and VASP's mean charges of an element differed by 0.01 e in the median, and by about 0.3 e at most, in perchlorates, where our DFT code's match a calculation with all the electrons."}, "notes": ["Sites are numbered by element in the order of the structure's list, and are given only where an element's atoms differ by 0.05 e or more.", "A Bader charge is not an oxidation state: in a salt it's usually smaller, and in an alloy it also counts how the atoms share the space.", "Our own script averages the atoms' charges, and gives any maximum of the density on a bond between two like atoms of a non-metal or metalloid to those atoms.", "Electrons between the atoms, as in an electride, count as an atom's unless the density has a maximum there.", "The remaining notes are on the crystal's structure and ground state.", "Without a U, r²SCAN can turn an insulating sulfide or selenide with moments into a metal, as r²SCAN did GaV₄S₈ in our tests, though most such metals had no gap in HSE06 either.", "r²SCAN can give a metal moments that are too large, or that the real one lacks, and can choose the wrong order."], "values": {"mean_charges_e": {"Co": 0.6, "Rh": 0.29, "Se": -0.22}, "charges_of_unlike_sites_e": {"Se1": -0.27, "Se2": -0.18}, "mean_basin_volumes_Å3": {"Co": 11.4, "Rh": 15.6, "Se": 20.1}}, "structure": {"cell": {"a": 6.006, "b": 5.979, "c": 5.978, "beta": 89.88}, "sites": [["Co", "2a", 0, 0, 0], ["Rh", "2d", 0.5, 0, 0.5], ["Se", "4e", 0.1146, 0.1181, 0.6199], ["Se", "4e", 0.3778, 0.6185, 0.6182]], "relaxed_in": "r²SCAN", "starting_structure": "a calculated one from the Alexandria database"}, "ground_state": {"method": "r²SCAN", "program": "our DFT code", "energy_above_hull_meV_per_atom": 7, "magnetic_order": "ferromagnetic"}, "run_times": {"this_property": ["Our DFT code, r²SCAN single point with Bader charges (12 atoms, 392 k-points, spin-polarised): 1.9 min on 16 vCPUs (Intel Xeon)."]}}